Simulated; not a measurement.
{"formula": "Nb2RhCu", "space_group": "P4/mmm", "property": "optical response and colour of a metal", "method": {"name": "r²SCAN", "program": "dft", "known_error": "In our tests on 21 metals, its reflectance near 633 nm missed the measured one by 4 percentage points in the median, but by 19 to 28 in copper, TiN and AuAl₂, and in an earlier test by 38 in VN."}, "notes": ["The spectrum is that of independent particles, without local fields or spin–orbit coupling. The free electrons' damping isn't calculated, but taken as 0.1 eV. The transitions between bands are smeared by 0.1 eV, and their lifetimes, which would smooth peaks and dips, are left out.", "A reflectance is a flat surface's at normal incidence, and the colour is that of its mirror reflection in daylight. They and ε are means over polarisations. The film is free-standing and has that mean ε, and the sunlight is AM1.5G. The sphere is far smaller than the wavelength, and a value for a range is a mean over photon energy. The dip is the lowest clear local minimum from 390 to 750 nm, and its place is only rough.", "r²SCAN puts the filled d bands of Cu too high, so any transitions from them begin too low, in a true metal by some tenths of an eV.", "The lowest plasmon is taken as the first energy at which ε₁ rises through zero with an ε₂ under 2, or under 5 if that zero is sharp. The strongest peak of energy loss can lie far higher. Over 8 eV ε₁ often grazes zero, so the plasmon can be many eV wide, and another zero could have counted. Its energy hasn't been tested against measurement."], "values": {"unscreened_plasma_energy_of_free_electrons_eV": 6.33, "polarisation_of_plasmon_and_onset": "none, as they are those of the mean ε", "lowest_plasmon_eV": 14.36, "interband_onset_eV": null, "reflectance_percent": {"450 nm": 51, "550 nm": 65, "633 nm": 73, "650 nm": 73}, "permittivity_at_633_nm": {"ε1": -18, "ε2": 25}, "dip_in_reflectance": {"wavelength_nm": 440, "reflectance_percent": 51}, "interband_ε2": {"0.5 eV": 77, "0.75 eV": 63, "1 eV": 52, "1.25 eV": 40, "1.5 eV": 38, "2 eV": 22, "3 eV": 17, "5 eV": 12}, "plasmonic_quality_−ε1/ε2_at_633_nm": 0.74, "colour_CIELAB": {"L*": 85, "a*": 2, "b*": 12, "C*": 13}, "sunlight_absorbed_by_an_opaque_piece_percent": 31, "daylight_through_a_10_nm_film_percent": 22, "width_of_hyperbolic_range_eV": 0.0, "absorption_of_a_small_sphere_in_water_um2_per_um3": {"400 to 700 nm": 14, "700 to 1350 nm": 3.2}, "mean_interband_ε2_from_800_to_2500_nm": 52}, "structure": {"cell": {"a": 3.909, "c": 3.966}, "sites": [["Nb", "2e", 0, 0.5, 0.5], ["Rh", "1a", 0, 0, 0], ["Cu", "1c", 0.5, 0.5, 0]], "relaxed_in": "r²SCAN", "starting_structure": "a calculated one from the Alexandria database"}, "ground_state": {"method": "r²SCAN", "program": "dft", "energy_above_hull_meV_per_atom": 66, "magnetic_order": "none"}, "notes_on_the_results": {"notes": ["The free electrons' plasma energy is 6.33 eV (6.3 across c and 6.4 along c). With the transitions between bands, the lowest plasmon lies at 14.36 eV, where the mean ε₁ rises through zero and ε₂, with the free electrons' part, is 1.4.", "The mean ε₂ of the transitions between bands is already over 1 at 0.3 eV, the lowest energy that is looked at, so no onset is given. A clear window, in which it stays under 1 just above the plasmon, is looked for only where the plasmon lies under 5 eV.", "At 633 nm, depending on the polarisation, it reflects 74% across c and 69% along c, a contrast of 5 points.", "The absorption of a small sphere of it in water has no strong, clear peak between 0.5 and 5 eV, but rises to 45 μm² per μm³ by 5 eV. The sphere's plasmon needs ε₁ near −3.5 and a small ε₂.", "From 2.58 eV to 3.44 eV, ε₁ is negative for one polarisation and positive for another, and that is the widest of several such stretches. But to count as hyperbolic it has to be larger in size than ε₂ in both, and no such range is 0.05 eV wide. Within that stretch it comes nearest at 2.79 eV, where ε is −3.3 + 17i across c and 2.4 + 13i along c."]}, "run_times": {"this_property": ["r²SCAN single point with independent-particle optics (4 atoms, 972 k-points, 486-point k-mesh for the optics, 67 bands, k·p interpolation between the k-points): 44 s on 4 vCPUs (Intel Xeon)."]}}